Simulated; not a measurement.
{"property": "binding of a point defect to a dislocation", "host": "GaAs", "host_structure": "zinc-blende", "dislocation": "30° Shockley partial", "burgers_vector": "1/6⟨112⟩, 2.31 Å long", "line": "⟨110⟩", "glide_plane": "{111}", "core": "Ga core", "form": "glide set, with its core atoms paired along the line", "defect": "Si in place of As", "series": ["Substitutes for As, and its vacancy, at the 30° Shockley partial (Ga core) in GaAs, by defect", "Si in place of As at the dislocations of GaAs, by dislocation"], "definition": "The defect's energy in the perfect crystal less that at its best place found at the core, each over the same cell without it, so that a positive value means attraction. The defect is defined by the atoms added and removed, and may take any shape. The main value has the Fermi level at the middle of each method's own gap, and on each side the charge that HSE06 makes stable there, among those found. The cores' own bands keep their filling.", "cell": "A periodic cell of 576 atoms, 16.0 Å long along the line, has two straight dislocations of opposite sign, joined by a ribbon of intrinsic stacking fault. Each lies 19 Å from the nearest other, and the cell was strained to cancel its mean stress, except along the line. The two cores are chemically unlike, and can carry opposite charges, which shifts each one's electrostatic potential. One dislocation takes the defect.", "method": "Plane-wave PAW DFT in our DFT code, at 0 K, with no vibrations or spin–orbit coupling. Every run has a cutoff of 330 eV (the middle of its fade, and below the program's default for many elements), with our DFT code's larger frozen core for As, and Gaussian smearing of 0.01 eV. r²SCAN relaxed the structures, at its own lattice. The values in HSE06 and a dielectric-dependent r²SCAN hybrid (8.6% exact exchange, which is 1/ε∞ in r²SCAN) are single points on those. Each supercell's energy follows our DFT code's search for lower electronic states, magnetic ones included. The reference is a perfect supercell of 576 atoms with the same length along the line. Forces are under 0.02 eV/Å, at the k-point (¼, ¼, ¼). Charged cells have Kumagai and Oba's correction, with r²SCAN's static permittivity (a mean of 13.7), and the two cells are aligned by the potential at the atoms farthest from the cores. A charge counts only where our own test finds its carriers bound to the defect, and not spread through the cell or along a core. A carrier that only a hybrid's own relaxation would trap is missed.", "search": "At the core the learned potential PET-MAD made 68 relaxations, from unlike sites and from random leaps. At each charge of the main search another learned potential relaxed 48 starts. DFT relaxed 24 structures: the lowest of those and some sites picked for their strain or bonding, and at other charges its own lowest and some with a bond opened. The perfect crystal was searched likewise, with 3 in DFT.", "known_errors": "This kind of calculation missed its small check against measurements. In Si, r²SCAN binds neutral O 44% and neutral B 90% more strongly than measured, and neutral Au 53% more weakly, though measurements average over sites. A weaker check of sites, mostly against images of nitride alloys, passed with 9 of 10: in eight cases in GaN, AlN and diamond (four from one experiment) r²SCAN puts the solute on the observed side of the core, as its size alone would, and in GaN it picks the dislocation that gathers more Al, but not the one that gathers more Mg. Binding energies in other hosts, and the charge levels, are unchecked. In 15 repeats, a cell with 1.8 times the atoms changed r²SCAN's binding by 0.025 eV (3%) on average, and by up to 0.08 eV (20%) for a charged dopant in GaAs. In 5, a longer line changed it by 0.016 eV (1%) on average. In 29 random cases, two searches from different seeds, one twice as wide and neither with exchanges of atoms, gave main values within 0.05 eV in 25. For a vacancy and an interstitial in SiC they differed by 0.6 and 0.7 eV (19 and 66%). In 6 cases the energy at some charge differed by over 0.1 eV, so the other charges and the levels are less sure. On 67 bindings in 14 semiconductors, r²SCAN in VASP differed by 0.024 eV (2%) on average, and at most by 0.18 eV (43%), for Cu in InP. That leaves out five in which VASP ended in another spin state, and those in which it gave no value. In 58 tests of r²SCAN, PBEsol and RPBE on small cells, these settings gave forces within 0.5% of those at 600 eV with the default cores.", "doubts": ["A charged defect's binding here includes the electrostatic potential of a charged line, which depends on the distance to the other core, and in a real crystal on its screening.", "Some of these results are doubtful; see the notes after them."], "charge": {"at_the_core": 1, "in_the_perfect_crystal": -1}, "binding_energy_eV": {"r²SCAN": -0.06, "HSE06": 0.03, "dielectric-dependent r²SCAN hybrid": -0.03}, "agreement": "At least one is within 0.03 eV of zero, so the sign is unsure. They span 0.09 eV, or 225% of their mean size.", "by_charge": {"+3": {"r²SCAN at the core": "4 Ga at 2.33–2.46 Å, 0.0 μB, but not stable while the clean core is neutral, so the core itself may hold these carriers", "r²SCAN in the perfect crystal": "not calculated"}, "+1": {"r²SCAN at the core": "4 Ga at 2.33–2.46 Å, 0.0 μB", "r²SCAN in the perfect crystal": "leaves holes in a band"}, "0": {"r²SCAN at the core": "4 Ga at 2.36–2.43 Å, 1.0 μB", "r²SCAN in the perfect crystal": "leaves holes in a band"}, "−1": {"r²SCAN at the core": "4 Ga at 2.36–2.46 Å, 0.0 μB", "r²SCAN in the perfect crystal": "4 Ga at 2.37 Å, 0.0 μB", "binding_eV": {"r²SCAN": 0.01, "HSE06": 0.02}}}, "charge_levels": {"about": "Transitions between the charges that count, in eV above the perfect crystal's valence edge, so with no shallow, hydrogen-like ones. HSE06 has only the charges that r²SCAN makes stable in or near its gap, at the core or in the crystal. The core's are given only within the window in which the clean core stays neutral, as judged by the clean array's bands and by opening a bond to trap two carriers.", "r²SCAN": {"crystal's_gap": 0.96, "in_the_perfect_crystal": "none found", "window": [0.18, 0.88], "at_the_core": {"+1/−1": 0.44}, "binding_eV_with_the_Fermi_level_at_the_window's_ends": [0.54, 0.01]}, "HSE06": {"crystal's_gap": 1.36, "in_the_perfect_crystal": "none found", "window": [0.42, 1.27], "at_the_core": {"+1/−1": 0.69}, "binding_eV_with_the_Fermi_level_at_the_window's_ends": [0.55, 0.02]}}, "by_place": {"about": "r²SCAN's binding at each unlike place that it relaxed, with the charge −1 there and in the perfect crystal. It leaves out 1 where the defect didn't hold that charge or the other dislocation changed, which may be lower.", "columns": ["x from the core's middle (Å)", "y", "the clean site's volume (% over the crystal's)", "nearest atoms", "binding (eV)"], "rows": [[8.8, -10.2, 0.1, "4 Ga at 2.37–2.38 Å", 0.02, "between the dislocations"], [-0.5, -3.5, 4.4, "4 Ga at 2.36–2.46 Å", 0.01], [-0.5, -3.5, 5.6, "4 Ga at 2.36–2.45 Å", 0.0], [3.0, -3.6, -0.1, "4 Ga at 2.38–2.41 Å", -0.01], [5.6, -0.3, 0.5, "4 Ga at 2.37–2.39 Å", -0.1], [-1.1, 6.3, -2.5, "4 Ga at 2.34–2.37 Å", -0.17], [2.0, -0.3, 9.2, "4 Ga at 2.38–2.42 Å", -0.19], [2.2, -0.3, 0.6, "4 Ga at 2.34–2.39 Å", -0.27]]}, "structures_in_r²SCAN": {"about": "Of the main states. Atoms are given in Å from the guest, with z along the line, and at the core y normal to {111}. The crystal's nearest neighbours are 2.45 Å apart. A Löwdin charge depends on its basis, and suits only a comparison of the two places.", "clean_core": {"period_ang": 8.02, "in_8.02_ang_of_line": {"rings_of_3_4_5_or_7_atoms": {"5": 3}, "atoms_without_their_four_usual_neighbours": {"Ga bonded to 3 As and 1 Ga": 2}}, "shortest_and_longest_bonds_ang": {"Ga–As": [2.41, 2.56], "Ga–Ga": [2.48, 2.48]}, "least_and_greatest_bond_angle_deg": [88, 129]}, "at_the_core": {"ang_from_the_core's_middle": 2.1, "side": "level with its middle", "clean_site's_Voronoi_volume_percent_over_the_crystal's": 0.6, "clean_site's_neighbours": {"Ga": 4}, "electron's_potential_energy_at_the_clean_site_over_the_far_atoms'_eV": 0.31, "nearest_atoms": "4 Ga at 2.33–2.46 Å", "ang_off_its_site": 0.2, "host_atoms_that_moved_over_0.3_bonds": 1, "Lowdin_charge_e": -0.08, "moment_added_to_the_cell_muB": 0.0, "charge_correction_eV": 0.06, "atoms": ["Si 0.00 0.00 0.00", "Ga -2.02 1.07 0.46", "Ga 1.19 0.88 -1.87", "Ga -0.24 -2.37 -0.29", "Ga 1.05 0.86 2.06", "As 0.91 -3.26 1.72", "As 3.39 0.02 2.03", "As 0.07 0.00 -3.98", "As 1.38 3.34 -1.68", "As 3.47 0.01 -2.01", "As -2.04 3.46 0.58", "As 0.92 -3.28 -2.28", "As -0.10 0.07 4.12", "Ga -2.00 1.08 -3.51", "As -2.60 -3.20 -0.69", "Ga 0.28 4.20 0.37", "As -4.12 0.03 0.97", "As 1.35 3.31 2.35"]}, "in_the_perfect_crystal": {"nearest_atoms": "4 Ga at 2.37 Å", "ang_off_its_site": 0.0, "host_atoms_that_moved_over_0.3_bonds": 0, "Lowdin_charge_e": -0.07, "moment_added_to_the_cell_muB": 0.0, "charge_correction_eV": 0.05, "atoms": ["Si 0.00 0.00 0.00", "Ga -1.12 0.79 -1.94", "Ga -1.12 0.79 1.94", "Ga 0.00 -2.37 0.00", "Ga 2.24 0.79 0.00", "As -0.01 0.01 4.00", "As 1.15 -3.28 1.99", "As -0.01 0.01 -4.00", "As 3.47 0.01 1.99", "As 2.32 3.26 0.00", "As -1.16 3.26 2.01", "As -2.30 -3.28 0.00", "As 1.15 -3.28 -1.99", "As -3.46 0.01 2.01", "As -3.46 0.01 -2.01", "As 3.47 0.01 -1.99", "As -1.16 3.26 -2.01"]}}, "notes_on_the_results": {"doubts": ["r²SCAN's value is between the two unlike charges that HSE06 makes stable. Between its own stable charges it's 0.01 eV."]}, "run_times": ["r²SCAN relaxation of the host alone in the dipole's cell, with a search for lower electronic states, in our DFT code (576 atoms): 48 s on one H200.", "a search of a defect's sites and shapes, with the learned potential PET-MAD, 2 runs (576 atoms): 222 to 278 s each on 16 vCPUs (AMD EPYC).", "r²SCAN relaxation of the defect in the dipole's cell, with a search for lower electronic states, in our DFT code, 18 runs (576 atoms): 43 to 94 s each on one H200.", "relaxations with a learned potential, and not DFT, 7 runs (576 atoms): 4 to 17 s each on one shared H100.", "r²SCAN relaxation of the defect in the dipole's cell, with a search for lower electronic states, in our DFT code, 6 runs (576 atoms): 46 to 112 s each on one H100.", "r²SCAN relaxation of the host after the guest has left, in the dipole's cell, with a search for lower electronic states, in our DFT code (576 atoms): 62 s on one H200.", "r²SCAN relaxation of the host after the guest has left, in the dipole's cell, with a search for lower electronic states, in our DFT code (576 atoms): 92 s on one H100.", "HSE06 single point of the defect in the dipole's cell, with a search for lower electronic states, in our DFT code (576 atoms): 106 s on one H100.", "HSE06 single point of the host alone in the dipole's cell, with a search for lower electronic states, in our DFT code (576 atoms): 93 s on one H100.", "HSE06 single point of the defect in the dipole's cell, with a search for lower electronic states, in our DFT code, 2 runs (576 atoms): 84 to 92 s each on one H200.", "r²SCAN relaxation of carriers that the clean core traps, in the dipole's cell, with a search for lower electronic states, in our DFT code, 2 runs (576 atoms): 45 to 261 s each on one H200.", "HSE06 single point of carriers that the clean core traps, in the dipole's cell, with a search for lower electronic states, in our DFT code (576 atoms): 93 s on one H200.", "dielectric-dependent r²SCAN hybrid single point of the defect in the dipole's cell, with a search for lower electronic states, in our DFT code (576 atoms): 128 s on one H200.", "dielectric-dependent r²SCAN hybrid single point of the host alone in the dipole's cell, with a search for lower electronic states, in our DFT code (576 atoms): 113 s on one H200.", "r²SCAN relaxation of the host alone in the perfect supercell, with a search for lower electronic states, in our DFT code (576 atoms): 41 s on one H100.", "r²SCAN relaxation of the defect in the perfect supercell, with a search for lower electronic states, in our DFT code, 2 runs (576 atoms): 43 to 92 s each on one H200.", "r²SCAN relaxation of the defect in the perfect supercell, with a search for lower electronic states, in our DFT code (576 atoms): 58 s on one H100.", "HSE06 single point of the defect in the perfect supercell, with a search for lower electronic states, in our DFT code (576 atoms): 86 s on one H200.", "HSE06 single point of the host alone in the perfect supercell, with a search for lower electronic states, in our DFT code (576 atoms): 87 s on one H200.", "dielectric-dependent r²SCAN hybrid single point of the defect in the perfect supercell, with a search for lower electronic states, in our DFT code (576 atoms): 121 s on one H200.", "dielectric-dependent r²SCAN hybrid single point of the host alone in the perfect supercell, with a search for lower electronic states, in our DFT code (576 atoms): 114 s on one H200."]}